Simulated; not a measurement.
{"formula": "K3Tl5Br8", "space_group": "R-3m", "property": "orbital make-up of the electronic states", "method": {"name": "r²SCAN+rVV10, with Löwdin's projections of the states", "program": "our DFT code", "known_error": "In our tests on 61 crystals, our DFT code and VASP agreed within 0.05 eV on a centre and 1 point on a share nine times in ten, but another choice of orbitals often changes a share by 10 to 60% of itself, and typically moves a centre by 0.1 eV, or by 0.3 for an early metal's d and 0.7 for a metal's p."}, "notes": ["Our DFT code projects the states on free atoms' orbitals, made orthogonal by Löwdin's method, and our own script averages over energy, so counts and shares are approximate.", "A shell's centre is the mean energy of the middle 80% of its filled states, over all its element's atoms, and its marks are the means around their 10% and 90% points. Its count includes its share of the bonds, so a formally empty shell has one too.", "Energies are from the valence-band top, and states are counted down to −17 eV. A shell may have gaps between its marks, so its centre is a mean and needn't be a level. Weight in a distant band can pull a mark far out, and the centre too.", "The shares of the highest filled and the lowest empty state are means over any states that are degenerate with them. Those within 0.3 eV can differ, since a flatter band nearby can outweigh that state.", "The rest of the states lies in shells that aren't named, such as most elements' outer s, or in no orbital, as between the atoms. Most metals' empty p shells aren't projected on, so their neighbours' counts and shares take in part of that weight.", "These states are calculated without spin–orbit coupling, which would split Br 4p and Tl 6p.", "The remaining notes are on the crystal's structure and ground state.", "Without spin–orbit coupling, the gap in r²SCAN+rVV10 of a halide of Tl or Pb is typically about 10% too narrow.", "With spin–orbit coupling a gap in r²SCAN+rVV10 is usually too narrow, so it needn't be nearer the real one than the gap without."], "values": {"filled_shells": {"K 3p": {"electrons_per_atom": 6.0, "centre_eV": -12.95, "lower_mark_eV": -13.1, "upper_mark_eV": -12.9}, "Tl 6s": {"electrons_per_atom": 1.9, "centre_eV": -4.02, "lower_mark_eV": -5.1, "upper_mark_eV": -0.9}, "Tl 6p": {"electrons_per_atom": 0.8, "centre_eV": null, "lower_mark_eV": null, "upper_mark_eV": -1.9}, "Br 4p": {"electrons_per_atom": 5.5, "centre_eV": -2.1, "lower_mark_eV": -3.4, "upper_mark_eV": -1.1}}, "shares_within_0.3_eV_of_the_valence_band_top_percent": {"Br 4p": 61, "Tl 6s": 35, "Tl 6p": 3, "the rest": 1}, "shares_within_0.3_eV_of_the_conduction_band_bottom_percent": {"Tl 6p": 80, "Br 4p": 5, "Tl 6s": 1, "the rest": 15}, "shares_of_the_highest_filled_state_percent": {"Br 4p": 62, "Tl 6s": 37, "the rest": 1}, "shares_of_the_lowest_empty_state_percent": {"Tl 6p": 84, "Br 4p": 3, "the rest": 13}}, "structure": {"cell": {"a": 9.285, "c": 22.937}, "sites": [["K", "9d", 0.5, 0, 0.5], ["Tl", "3a", 0, 0, 0], ["Tl", "3b", 0, 0, 0.5], ["Tl", "9e", 0.5, 0, 0], ["Br", "6c", 0, 0, 0.2478], ["Br", "18h", 0.165, 0.835, 0.085]], "relaxed_in": "r²SCAN+rVV10", "starting_structure": "a calculated one from the Alexandria database"}, "ground_state": {"method": "r²SCAN+rVV10", "program": "our DFT code", "energy_above_hull_meV_per_atom": 23, "magnetic_order": "none"}, "notes_on_the_results": {"notes": ["Part of Tl 6p lies far down, among the s bands, which pull its lower mark down to −14.4 eV, and can pull its centre too, which comes out at −4.25 eV, so neither is given as a value.", "The highest energy at which K 3p holds most of the states is −12.82 eV, and the next band begins 2.25 eV above that."]}, "run_times": {"this_property": ["Our DFT code, r²SCAN+rVV10 single point with density of states (16 atoms, 4×4×4 k-mesh, 8×8×8 k-mesh for the density of states): 55 s on 16 vCPUs (Intel Xeon)."]}}